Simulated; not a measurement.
{"formula": "Hf3ZrO8", "space_group": "P1", "property": "point defect", "of": {"defect": "Al on Hf's site", "site": ["Hf", "1a", 0, 0, 0]}, "method": {"name": "r²SCAN supercell at one k-point, searched from several starting structures in PBEsol, corrected for its size, and set against HSE06's band edges", "program": "VASP 6.6.1, with our DFT code for the band edges and the permittivity, and pydefect 0.10.1 for the correction", "known_error": "Twenty-four acceptors' levels were 0.26 eV from measured ones on average, and mostly too deep; formation energies were 0.5 eV off for Schottky and Frenkel pairs, nearly all in halides, and a like calculation of neutral oxygen vacancies was 0.8 eV off."}, "notes": ["This Al has no valence electron left to give once the defect's charge is −1, so at +1 the further holes are on the host's atoms, some of which may have formed a new bond. Only the nearest neighbours are listed, so longer bonds may be left out. HSE06 often makes so wide a gap too narrow, by a few tenths of an eV or, in the widest, by over 2 eV, so levels may lie further from one edge or both than is given, and one just inside the true gap may be missed. The edges' error also passes into the formation energies of charged states, and of those with a shallow or localised carrier.", "The remaining notes are on the crystal's structure and ground state.", "The gap in r²SCAN is typically 20 to 30% too narrow, by our tests."], "structure": {"cell": {"a": 5.041, "b": 5.069, "c": 5.256, "alpha": 90.09, "beta": 90.01, "gamma": 90.15}, "sites": [["Hf", "1a", 0, 0, 0], ["Hf", "1a", 0, 0.5007, 0.4353], ["Hf", "1a", 0.5346, 0.5004, 0.9356], ["Zr", "1a", 0.5329, 0.0008, 0.4989], ["O", "1a", 0.1954, 0.1417, 0.3358], ["O", "1a", 0.2008, 0.6429, 0.1035], ["O", "1a", 0.3369, 0.1406, 0.8374], ["O", "1a", 0.3373, 0.6371, 0.6027], ["O", "1a", 0.7301, 0.2514, 0.1981], ["O", "1a", 0.7312, 0.7498, 0.2353], ["O", "1a", 0.8069, 0.2504, 0.7001], ["O", "1a", 0.8076, 0.7491, 0.7367]], "relaxed_in": "r²SCAN", "starting_structure": "an ordered model of a disordered alloy, made by putting other elements into a structure from the Materials Project or the Crystallography Open Database and relaxing it with the learned potential PET-OMat"}, "values": {"host_band_gap_eV": 5.78, "stable_charges": [1, -1], "further_charges_may_be_stable": true, "transition_levels": [{"charges": "+1/-1", "above_valence_band_eV": 1.09, "below_conduction_band_eV": 4.69}], "formation_energy_with_fermi_level_at_valence_band_top_eV": {"+1": 1.68, "0": 2.81, "-1": 3.87}, "formation_energy_with_fermi_level_in_mid_gap_eV": 0.98, "growth_for_these_energies": {"favours_the_defect": "most", "chemical_potentials_from_elements_at_0_K_eV": {"Al": -6.62, "Hf": -9.21}, "in_equilibrium_with": ["the phases into which the crystal would decompose, in its place", "O₂ gas at 1000 K and 1 bar", "solid ZrO₂ from the Materials Project", "solid Al₂O₃ from the Materials Project"]}, "capture_of_a_carrier": {"charge_before": 0, "captures": "electron", "zero_phonon_line_eV": 4.73, "relaxation_energy_eV": 1.34, "mean_phonon_energy_meV": 54, "huang_rhys_factor": 24.8, "classical_barrier_to_nonradiative_capture_eV": 2.15, "emission_peak_if_radiative_eV": 3.39, "emission_width_at_300_K_eV": 0.72}}, "ground_state": {"method": "r²SCAN", "program": "our DFT code", "energy_above_hull_meV_per_atom": 20, "magnetic_order": "none"}, "repeats": [{"of": "the study of a defect", "report": ["With r²SCAN, our DFT code recomputed the charge states that are stable or nearly so, on VASP's structures, with its own PAW files and elemental energies. The conditions of growth, the permittivity and HSE06's shift of the band edges weren't recomputed. Our DFT code's orbitals weren't examined, so VASP's runs decide which states count, and which of them move with a band edge. VASP's values are in brackets. Counting from the valence-band top, it has (+1/−1) at 1.13 eV (1.09 eV). The defect's formation energy in mid-gap is 0.82 eV (0.97 eV), and its emission peaks at 3.39 eV (3.39 eV). The band is 0.71 eV wide (0.72 eV) at 300 K, but that keeps the phonons' energy from VASP's forces. The light is that of the transition that was picked from VASP's levels, and its relaxation is 1.32 eV (1.34 eV)."], "run_times": {"this_calculation": ["Our DFT code, r²SCAN single point, 5 runs (96 atoms, 1 k-point): from 23 s to 62 s (spin-polarised) on 4 vCPUs (AMD EPYC), summing to 3.2 min.", "pydefect, finite-size charge corrections, 3 runs: 3 s each on 4 vCPUs (AMD EPYC), summing to 9 s.", "Our DFT code, r²SCAN single point with band energies (12 atoms, 128 k-points, bands at 26 k-points): 20 s on 4 vCPUs (AMD EPYC).", "Together these used 15 vCPU-minutes."]}}], "notes_on_the_results": {"notes": ["Charges from +1 to −1 were calculated, in a supercell of 96 atoms whose images lie 10.5 Å apart. There, at one mean-value k-point, away from Γ, VASP relaxed ten defect structures with PBEsol, and then, with r²SCAN, the best at each charge that the defect held. A relaxation stops, often at its first step in the second functional, once it is predicted to gain under 4 meV more in the first or 8 meV in the second, and that gain is counted. One that runs out of steps may have up to 50 meV left. The size correction (after Kumagai and Oba) uses a static permittivity of 20 to 25 by axis. Of three sites it is on the one that is lowest at a charge of −1, by 0.02 and 0.02 eV in PBEsol. Its other charges were started only there, and on another site its levels may differ.", "Aligned by the mean electrostatic potential, HSE06's valence-band top lies 0.72 eV below r²SCAN's, and its conduction-band bottom 0.43 eV above r²SCAN's, whose gap is 4.63 eV with the supercell's settings. These values leave out spin–orbit coupling, which narrows the ground state's gap by 0.03 eV. Unless it is said below, a deep level stays put while those edges move, so its depth changes by that edge's shift.", "The level (+1/−1) takes more than one electron at once, but there the charge 0 lies 0.04 eV higher, so near that a negative U isn't shown.", "At a charge of −1, it has 6 O at 1.92 to 2.13 Å, where Hf had 7 O at 2.03 to 2.25 Å, and lies 0.3 Å off the site. At a charge of +1, it has 6 O at 1.83 to 2.22 Å, where Hf had 7 O at 2.03 to 2.25 Å, and lies 0.4 Å off the site, and one O atom has moved 1.0 Å off its site.", "These energies put the crystal 20 meV per atom above its competing phases of other formulas, which is within the functional's error, so it is taken as level with them, which narrows the chemical potentials' range or fixes them.", "At a charge of 0 the defect can capture an electron from the conduction-band bottom, which frees 4.73 eV. The atoms then move, by 2.7 amu^½ Å in mass-weighted distance, and give 1.34 eV to phonons, so the emission peaks at 3.39 eV. Of that relaxation, 0.34 eV is the correction for the cell's size, mostly for the ions' polarisation beyond it. The motion and its forces are only those within the cell. By the forces that set off that motion, the phonons' mean energy is 54 meV, and so the Huang–Rhys factor is 25. That makes the band 0.63 eV wide at half its height in the cold, and 0.72 eV at 300 K. The two states' parabolas cross 2.1 eV up, which is the classical barrier to capture without light. Any error in HSE06's gap passes into these energies. This capture is at the level (0/−1), 1.05 eV above the valence-band top and 4.73 eV below the conduction-band bottom. That isn't among the levels above, since the state at a charge of 0 misses being stable by 0.04 eV where it comes nearest. In that state, with one unpaired electron and 63% of the atoms' spin on one O, it has 6 O at 1.92 to 2.02 Å, where Hf had 7 O at 2.03 to 2.25 Å, and lies 0.3 Å off the site. Stiff modes rule the phonons' mean energy, so the Huang–Rhys factor is a lower bound. The electron is taken from its band's edge, though by this method it first traps itself in this crystal, by 0.44 eV, which would lower the zero-phonon line by as much. In our tests in GaN, this method's emission peaks were 0.15 to 0.9 eV too low.", "O₂ is taken as no richer than at 1000 K and 1 bar, and all else is at 0 K. With the Fermi level less than 1.92 eV below the conduction-band bottom its energy is below zero, so it would form until it had pushed the Fermi level back."]}, "run_times": {"this_property": ["Our DFT code, r²SCAN single point (12 atoms, 90 k-points): 11 s on 4 vCPUs (AMD EPYC).", "Our DFT code, HSE06 single point with band energies (12 atoms, 36 k-points, bands at 2 k-points): 37 s on 16 vCPUs (AMD EPYC).", "Our DFT code, r²SCAN single point with band energies (12 atoms, 128 k-points, bands at 4 k-points): 13 s on 4 vCPUs (AMD EPYC).", "Our DFT code, r²SCAN DFPT Γ-point phonons, permittivity and Born charges with their ground state (12 atoms, 90 k-points, 90-point k-mesh for the density and further k-points of its own for the field's response): 76 s on 16 vCPUs (Intel Xeon).", "pydefect, finite-size charge corrections, 11 runs: 2 to 3 s each on 4 vCPUs (AMD EPYC), summing to 29 s.", "Its runs, timed or not, include those on the perfect crystal, and any on an element, but not those behind its hull of competing phases."]}}